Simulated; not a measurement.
{"formula": "HfFe4P2", "space_group": "P4_2/mnm", "property": "magnetic ground state among collinear orders", "method": {"name": "r²SCAN", "program": "dft", "known_error": "On metals of V to Ni other than oxides and halides in our tests, it told rightly whether a magnet has a net moment or is an antiferromagnet in 82 of 96, made strong magnets' net moments 14% too large on average, and gave moments to 13 of 22 that have no magnetic order. Its competing phases and elements may have used any of our builds. Put on one zero, their energies agreed within 0.13 meV per atom in nine of ten, but about one magnetic run in fifty ended in another state."}, "notes": ["The moments are spins alone, and a site's is that within a sphere whose radius is about 0.4 of its atom's shortest bond.", "The values with spin–orbit coupling rest on a further run, with no atom moved and the spins started along c. All the others leave it out.", "Moments that are too large can reverse the polarisation's sign, as they do in iron.", "r²SCAN puts the magnetic metals Cr, Fe and Co too low in energy beside many of their compounds, so one that has been made can seem unstable, most of all where that element is among its competing phases.", "In our tests r²SCAN made most magnetic metals' net moments too large, a few by over half. A weak moment can be several times too large, and even a large one may not be real."], "caution": "Some of these results are doubtful; see the notes after them.", "values": {"magnetic_order": "ferromagnetic", "kind_of_order_is_decided_in_this_method": true, "net_moment_μB_per_formula_unit": 9.2, "magnetisation_T": 1.21, "site_moments_μB": {"Hf": -0.12, "Fe": 2.42}, "spin_polarisation_at_fermi_level_percent": -44, "with_spin_orbit": {"sizes_of_spin_moments_μB": {"Fe": 2.42}, "net_spin_moment_μB_per_formula_unit": 9.21}, "without_it_on_the_same_k_points": {"sizes_of_spin_moments_μB": {"Fe": 2.43}, "net_spin_moment_μB_per_formula_unit": 9.22}, "list_of_orders": [{"order": "parallel spins", "energy_meV_per_magnetic_atom": 0}, {"order": "spins opposed in none of the Fe–Fe pairs at 2.47 Å, half of the bridged Fe–Fe pairs at 2.57 Å and none of the other Fe–Fe pairs at 2.58 Å", "energy_meV_per_magnetic_atom": 70}, {"order": "spins opposed in none of the Fe–Fe pairs at 2.47 Å, half of the bridged Fe–Fe pairs at 2.57 Å and all of the other Fe–Fe pairs at 2.58 Å", "energy_meV_per_magnetic_atom": 78}, {"order": "spins opposed in all of the Fe–Fe pairs at 2.47 Å", "energy_meV_per_magnetic_atom": 138}]}, "structure": {"cell": {"a": 6.994, "c": 3.621}, "sites": [["Hf", "2a", 0, 0, 0], ["Fe", "8i", 0.1609, 0.5897, 0], ["P", "4f", 0.2899, 0.2899, 0]], "relaxed_in": "r²SCAN", "starting_structure": "a calculated one, made by putting other elements into a structure from the Materials Project or the Crystallography Open Database and relaxing it with the learned potential PET-OMat"}, "ground_state": {"method": "r²SCAN", "program": "dft", "energy_above_hull_meV_per_atom": 7}, "notes_on_the_results": {"notes": ["By their coarse meshes of k-points, the list's energies can be several meV off.", "The polarisation is averaged over about 0.1 eV, and is negative since it favours the minority spin.", "This is the lowest state found from 18 collinear starts. The list's distances and energies, per Fe, are from rougher runs with fewer k-points, on the structure relaxed from parallel spins. With the two compared states relaxed and with the full k-points, the best other state (spins opposed in all of the Fe–Fe pairs at 2.47 Å) lies 40 meV per Fe higher. The list leaves out further states, from +84 up.", "The best other state, which lay at +138 meV per Fe in the rougher runs, has relaxed into a structure that differs from the ground state's by a strain of up to 7.6% and shifts of up to 0.12 Å. A start with parallel spins that is relaxed from there reaches no clearly lower form."]}}